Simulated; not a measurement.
{"formula": "Ba4Si23", "space_group": "Pm-3n", "property": "dilute substitutional solute", "of": {"solute": "Sr"}, "method": {"name": "r²SCAN supercell, relaxed in a fixed cell and corrected for its strain", "program": "dft", "known_error": "In pure non-magnetic metals, plain r²SCAN missed 22 measured heats of solution by 0.13 eV on average and up to 0.5, 32 changes of volume by 0.6 Å³ and up to 3.8, with transition metals' the worst, and 18 bindings with a vacancy by 0.07 eV and up to 0.2, and all three heats at saturation were 0.3 to 0.7 eV too high; no compound was checked."}, "notes": ["One atom of Sr took the place of one of Ba or Si in a supercell of 54 atoms that repeats every 10.4 Å, and the atoms were relaxed in the fixed cell. Each of five unlike sites was calculated.", "An element's sites are numbered in the order in which the structure lists them.", "The remaining notes are on the crystal's structure and ground state.", "The measured crystal that matches it was made under high pressure, and may be only metastable at normal pressure."], "values": {"replaces": "Ba", "site": ["Ba", "2a", 0, 0, 0], "heat_of_solution_from_its_element_eV": -1.64, "chemical_potential_of_the_replaced_atom_for_that_heat_from_its_element_eV": -1.37, "heat_of_solution_at_saturation_eV": -0.37, "change_of_volume_Å3_per_solute_atom": -4.5}, "structure": {"cell": {"a": 10.354}, "sites": [["Ba", "2a", 0, 0, 0], ["Ba", "6c", 0.25, 0, 0.5], ["Si", "6d", 0.25, 0.5, 0], ["Si", "16i", 0.1854, 0.1854, 0.1854], ["Si", "24k", 0, 0.1211, 0.3065]], "relaxed_in": "r²SCAN", "starting_structure": "a measured one from the Crystallography Open Database"}, "ground_state": {"method": "r²SCAN", "program": "dft", "energy_above_hull_meV_per_atom": 71, "magnetic_order": "none"}, "notes_on_the_results": {"notes": ["Its heat of solution on Ba1 is −1.64 eV, counted from fcc Sr (space group Fm-3m, ferromagnetic in r²SCAN, unlike the real metal; the moments lower that metal by about 8 meV per Sr atom), so dissolving it gives off heat. By these energies the host lies above a mixture of other phases, and so can't grow in equilibrium. The conditions that those would set stand in for its growth, with a chemical potential, counted from the element at 0 K, of −1.37 eV for Ba. The heat would be −1.08 eV on Ba2, 0.48 eV on Si3, 1.01 eV on Si1 and 1.36 eV on Si2. At saturation the heat on Ba1 is −0.37 eV, with chemical potentials, counted from the elements at 0 K, of −1.27 eV for Sr and −1.37 eV for Ba, in equilibrium with solid BaSi₂ from the Materials Project and solid SrSi₂ from the Materials Project. With little or no cost even then, it may dissolve far beyond the dilute limit, or form a compound that isn't listed. The host lies 71 meV per atom above its competing phases of other formulas, and is taken as level with them for the chemical potentials, which is a convention: setting them by the host and some of those phases could move a heat by many times that much.", "With the Sr on Ba1, relaxing moves the nearest atoms: 20 Si by 0.03 Å inwards. The Sr stays on the site, and as nearest neighbours has 20 Si at 3.30 to 3.38 Å. By the cell's stress and the host's bulk modulus, each atom of Sr would shrink the crystal by 4.5 Å³, or 22% of a mean atom's volume. This state has no moments, and no run started with one on the solute.", "On Ba2 the Sr would change the volume by −3.4 Å³, and has 24 Si at 3.48 to 3.96 Å. On Si1 it would change the volume by +33.1 Å³, and has 4 Si at 2.81 Å. On Si2 it would change the volume by +26.4 Å³, ends 0.92 Å off the site, and has 7 Si at 2.79 to 3.33 Å.", "With the Sr on Si3, a check fails. Of the 32 atoms over 5.3 Å away, it moves 1 by more than the 0.5 Å that is allowed. The largest such move is Ba's 0.69 Å, so the supercell may be too small for it, or the crystal unstable. That bears only on a much dearer site's figure.", "No site between the atoms was calculated. Each cell was relaxed again after the Sr had been pushed 0.3 Å off its place, so that no symmetry could hold it. That lowered the cell's energy by 0.40 eV for the lone Sr on Si2, and the results above are for that form. A lower form may still have been missed. Zero-point motion and the entropy of vibrations are left out."]}, "run_times": {"this_property": ["Choice of a supercell: 2 s on 16 vCPUs (AMD EPYC).", "r²SCAN single point, 9 runs (54 atoms, 128 k-points): 19 s to 2.0 min each on 16 vCPUs, summing to 7.8 min.", "r²SCAN relaxation in a fixed cell, 16 runs (54 atoms, 3×3×3 k-mesh): from 8 s (5 steps) to 1.8 min (8 steps) on 16 vCPUs, summing to 12 min.", "Together these used 5.3 vCPU-hours.", "Its runs, timed or not, include those on the perfect crystal, but not any shared ones behind its elements' energies and its competing phases."]}}